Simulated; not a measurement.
{"material": "amorphous Al₀.₅In₀.₅O₁.₀₉N₀.₂₇ on GaN", "family": "amorphous insulators on GaN and silicon carbide", "design": {"channel": "GaN", "host": "In", "guest": "Al", "share": 0.5, "nitrogen": 0.2}, "what": "one cell of amorphous Al₀.₅In₀.₅O₁.₀₉N₀.₂₇", "formula": "Al26In26N14O57", "method": "Quenched from the melt with the learned potential PET-MAD, which also gave the vibrations, and relaxed with its cell in r²SCAN (our DFT code). The gap with vibrations is from one snapshot, so its difference from the gap at rest is noisy. A gap is at Γ. It passes over one filled level for every 20 anions, and up to as many empty ones that are spread over fewer than ten atoms. The optical permittivity is from r²SCAN in VASP.", "check_against_measurements": {"summary": "Barriers for holes were compared with 18 photoemission values from three groups, mostly of simple oxides on GaN. A change of insulator within one group's values was 0.63 eV off, against 1.03 eV for predicting no change, but among the metal oxides alone it was hardly better than predicting no change. Barriers for electrons failed the same check (1.6 eV off, no better than no change), and oxynitrides, the interface's own dipole and the other properties are unchecked.", "properties": {"barrier for holes": {"bar": "missed, with an error in a change of 0.63 eV, where 0.5 was allowed and predicting no change gives 1.03", "least_change_taken_as_resolved": "0.65 eV"}}, "failed": {"barrier for electrons": "an error in a change of 1.63 eV, against a bar of 0.50 and 1.60 for predicting no change"}}, "known_limit": "Against 12 measured cases on GaN and SiC, ten of this method's conduction edges were within about 0.8 eV, as often high as low. MgO's was about 3 eV too low, and that of an oxide of Al and Ti 1.5 eV too high. So a change in the barrier for electrons between insulators was no better than predicting none.", "caveats": ["By our own rule, a cell is partly crystallised if its cations' strongest Bragg peak is over half a perfect crystal's. Glassy ones have 0.15 to 0.4 of it, and some lie between.", "The hybrid's gaps of these glasses can miss those of real films by about 2 eV either way. Silica's is 9.9 eV against a measured 8.9 (Afanas'ev and Stesmans, 2000), and MgO's barriers on GaN are 2.3 eV for holes and 0.1 for electrons, against a measured 1.2 and 2.8 (Supardan and colleagues, 2019)."], "quench_ps": 14.4, "partly_crystallised": false, "density_g_cm3": 4.818, "optical_permittivity_zz": 3.933, "gap_ev": {"r2scan": 1.621, "hse06": 2.439, "dielectric_dependent_pbe0": 3.194, "dielectric_dependent_pbe0_with_vibrations": 3.027}, "cations": {"Al": {"anions_around": 4.231, "median_bond_angstrom": 1.788}, "In": {"anions_around": 4.808, "median_bond_angstrom": 2.158}}, "largest_force_left_ev_angstrom": 0.032, "structure_from_learned_potential": {"lattice_angstrom": [[11.828, 0.0, 0.0], [0.0, 11.828, 0.0], [0.0, 0.0, 11.828]], "sites_fractional": [["O", 0.1867, 0.2393, 0.983], ["In", 0.1565, 0.7089, 0.2914], ["O", 0.5797, 0.6161, 0.8544], ["In", 0.0009, 0.84, 0.5405], ["In", 0.9872, 0.7607, 0.8733], ["Al", 0.9008, 0.1403, 0.2524], ["Al", 0.1141, 0.624, 0.6255], ["O", 0.7442, 0.1572, 0.5569], ["N", 0.4979, 0.1884, 0.359], ["O", 0.2945, 0.6163, 0.8297], ["Al", 0.109, 0.906, 0.0373], ["Al", 0.5328, 0.0624, 0.2773], ["In", 0.7552, 0.3493, 0.6105], ["In", 0.4281, 0.2527, 0.8178], ["O", 0.0511, 0.5809, 0.2194], ["O", 0.6848, 0.2903, 0.762], ["Al", 0.4317, 0.6104, 0.1829], ["O", 0.4823, 0.6214, 0.5202], ["Al", 0.3363, 0.6692, 0.5026], ["O", 0.89, 0.4846, 0.4261], ["O", 0.9243, 0.2881, 0.5685], ["Al", 0.9479, 0.3454, 0.4279], ["Al", 0.0606, 0.3087, 0.9594], ["In", 0.4351, 0.5228, 0.8617], ["Al", 0.3666, 0.0396, 0.7116], ["In", 0.0709, 0.9715, 0.2884], ["Al", 0.0489, 0.5292, 0.0765], ["In", 0.7704, 0.9007, 0.3747], ["O", 0.1065, 0.8428, 0.1708], ["O", 0.6161, 0.81, 0.4366], ["O", 0.0937, 0.0751, 0.8254], ["O", 0.1672, 0.5374, 0.9866], ["Al", 0.5303, 0.8527, 0.7786], ["O", 0.4335, 0.6312, 0.0265], ["O", 0.6249, 0.3375, 0.2209], ["N", 0.803, 0.7502, 0.2564], ["O", 0.5201, 0.3719, 0.9104], ["Al", 0.6706, 0.3677, 0.8876], ["O", 0.682, 0.5619, 0.3113], ["O", 0.9549, 0.6196, 0.9985], ["N", 0.6201, 0.3542, 0.498], ["O", 0.8967, 0.9973, 0.292], ["Al", 0.4872, 0.8241, 0.3614], ["Al", 0.5877, 0.6935, 0.9927], ["In", 0.6827, 0.2241, 0.376], ["In", 0.15, 0.1861, 0.4842], ["O", 0.7267, 0.6237, 0.5579], ["In", 0.4535, 0.2958, 0.2203], ["O", 0.8395, 0.0619, 0.7379], ["O", 0.7171, 0.2942, 0.0027], ["O", 0.0846, 0.6514, 0.7721], ["O", 0.3926, 0.8942, 0.7396], ["O", 0.6748, 0.0427, 0.3243], ["O", 0.3592, 0.3953, 0.7489], ["In", 0.2514, 0.4264, 0.3469], ["O", 0.0877, 0.8796, 0.6928], ["In", 0.026, 0.3718, 0.6818], ["Al", 0.6059, 0.7088, 0.5468], ["In", 0.8991, 0.0637, 0.9114], ["O", 0.7457, 0.6958, 0.9808], ["O", 0.6058, 0.5911, 0.119], ["O", 0.7289, 0.0498, 0.9878], ["N", 0.4759, 0.1489, 0.674], ["O", 0.6022, 0.7679, 0.6806], ["O", 0.2896, 0.6629, 0.1854], ["Al", 0.816, 0.5655, 0.0024], ["O", 0.9925, 0.6578, 0.5439], ["O", 0.1788, 0.2566, 0.6418], ["O", 0.0687, 0.403, 0.8469], ["N", 0.8449, 0.9308, 0.5373], ["O", 0.4432, 0.9498, 0.3054], ["O", 0.0936, 0.3393, 0.4062], ["In", 0.8776, 0.5812, 0.2708], ["O", 0.0075, 0.3841, 0.0768], ["N", 0.1707, 0.8126, 0.9301], ["O", 0.8132, 0.1999, 0.1527], ["Al", 0.2647, 0.3807, 0.633], ["Al", 0.1588, 0.5301, 0.8283], ["O", 0.7632, 0.4842, 0.8869], ["O", 0.3763, 0.8052, 0.4573], ["Al", 0.1124, 0.0269, 0.6865], ["O", 0.2395, 0.7059, 0.6088], ["O", 0.3313, 0.1042, 0.8455], ["N", 0.8144, 0.4728, 0.129], ["O", 0.6272, 0.9654, 0.7688], ["In", 0.772, 0.8831, 0.6979], ["Al", 0.2021, 0.1065, 0.9222], ["Al", 0.6724, 0.4718, 0.1861], ["O", 0.6344, 0.8164, 0.12], ["In", 0.655, 0.1238, 0.7092], ["Al", 0.6878, 0.1668, 0.0761], ["Al", 0.6518, 0.6991, 0.2275], ["Al", 0.8597, 0.3226, 0.0693], ["N", 0.9517, 0.9084, 0.9897], ["O", 0.4426, 0.4885, 0.2757], ["N", 0.2834, 0.3306, 0.2015], ["In", 0.2764, 0.9476, 0.4387], ["Al", 0.8673, 0.575, 0.5484], ["O", 0.0257, 0.0816, 0.5766], ["N", 0.1595, 0.4855, 0.6587], ["In", 0.8274, 0.826, 0.0922], ["N", 0.1227, 0.8441, 0.4097], ["N", 0.8595, 0.7453, 0.7504], ["O", 0.2472, 0.5914, 0.4106], ["In", 0.1981, 0.1808, 0.1729], ["O", 0.5324, 0.8259, 0.9252], ["Al", 0.875, 0.0833, 0.5868], ["In", 0.554, 0.494, 0.4157], ["O", 0.8666, 0.2412, 0.3589], ["O", 0.1935, 0.0296, 0.0493], ["In", 0.7376, 0.624, 0.771], ["In", 0.2365, 0.7902, 0.7656], ["O", 0.9317, 0.2319, 0.9535], ["O", 0.8627, 0.4823, 0.6663], ["In", 0.5729, 0.9604, 0.0329], ["In", 0.4697, 0.2452, 0.5216], ["In", 0.2629, 0.6867, 0.0117], ["O", 0.3386, 0.3669, 0.5026], ["N", 0.547, 0.1118, 0.1249], ["O", 0.0348, 0.1345, 0.1962], ["O", 0.2511, 0.0289, 0.6171], ["O", 0.5049, 0.7116, 0.2688], ["N", 0.2074, 0.0855, 0.3508]]}, "structure_after_r2scan": {"lattice_angstrom": [[11.859, -0.198, 0.128], [-0.198, 11.844, -0.103], [0.128, -0.103, 11.771]], "sites_fractional": [["O", 0.1898, 0.2425, 0.986], ["In", 0.1462, 0.7069, 0.2977], ["O", 0.5767, 0.626, 0.8496], ["In", 0.9744, 0.8151, 0.5683], ["In", 0.985, 0.7559, 0.8763], ["Al", 0.8987, 0.1403, 0.2583], ["Al", 0.1209, 0.6145, 0.6232], ["O", 0.7576, 0.1627, 0.5706], ["N", 0.4941, 0.1794, 0.3563], ["O", 0.3006, 0.6109, 0.8363], ["Al", 0.1141, 0.9024, 0.0405], ["Al", 0.544, 0.0611, 0.274], ["In", 0.7493, 0.347, 0.6148], ["In", 0.4431, 0.2538, 0.811], ["O", 0.0392, 0.5861, 0.2194], ["O", 0.6681, 0.2882, 0.7666], ["Al", 0.4141, 0.6084, 0.19], ["O", 0.4843, 0.6336, 0.5114], ["Al", 0.3388, 0.6739, 0.4946], ["O", 0.882, 0.4861, 0.4193], ["O", 0.9269, 0.3274, 0.579], ["Al", 0.9516, 0.3556, 0.4313], ["Al", 0.0651, 0.308, 0.9634], ["In", 0.4403, 0.5197, 0.8689], ["Al", 0.3678, 0.0379, 0.7114], ["In", 0.0583, 0.9622, 0.2961], ["Al", 0.034, 0.5347, 0.0756], ["In", 0.7668, 0.901, 0.3793], ["O", 0.1126, 0.8439, 0.1759], ["O", 0.6004, 0.8318, 0.431], ["O", 0.0969, 0.0826, 0.8268], ["O", 0.1559, 0.5443, 0.9872], ["Al", 0.5253, 0.8517, 0.7816], ["O", 0.4393, 0.6231, 0.0374], ["O", 0.6186, 0.3398, 0.2241], ["N", 0.7954, 0.757, 0.2486], ["O", 0.5186, 0.3695, 0.9252], ["Al", 0.6688, 0.3623, 0.8977], ["O", 0.6687, 0.563, 0.3058], ["O", 0.9413, 0.6205, 0.9994], ["N", 0.6225, 0.3535, 0.4935], ["O", 0.8889, 0.9937, 0.2837], ["Al", 0.4818, 0.8272, 0.3426], ["Al", 0.589, 0.6999, 0.9895], ["In", 0.6855, 0.235, 0.3652], ["In", 0.1544, 0.1853, 0.471], ["O", 0.7453, 0.6713, 0.5119], ["In", 0.4563, 0.2709, 0.2058], ["O", 0.8412, 0.0588, 0.7494], ["O", 0.7246, 0.2777, 0.998], ["O", 0.0882, 0.6474, 0.7714], ["O", 0.3922, 0.8933, 0.7362], ["O", 0.6826, 0.0525, 0.3249], ["O", 0.3868, 0.3971, 0.7395], ["In", 0.2629, 0.4249, 0.3437], ["O", 0.0861, 0.8814, 0.6951], ["In", 0.0628, 0.3457, 0.6773], ["Al", 0.6109, 0.7247, 0.534], ["In", 0.9121, 0.0573, 0.9156], ["O", 0.7494, 0.7106, 0.9599], ["O", 0.6396, 0.5892, 0.0971], ["O", 0.7443, 0.0193, 0.0195], ["N", 0.4795, 0.1434, 0.6678], ["O", 0.6034, 0.7771, 0.675], ["O", 0.2791, 0.6629, 0.1874], ["Al", 0.7953, 0.5742, 0.0149], ["O", 0.995, 0.6356, 0.5509], ["O", 0.2125, 0.2589, 0.6227], ["O", 0.0771, 0.3944, 0.8442], ["N", 0.84, 0.9317, 0.5434], ["O", 0.4715, 0.9349, 0.2492], ["O", 0.099, 0.3427, 0.4122], ["In", 0.8673, 0.5901, 0.2727], ["O", 0.0078, 0.3859, 0.0772], ["N", 0.1771, 0.8094, 0.9329], ["O", 0.8122, 0.2048, 0.1632], ["Al", 0.292, 0.3924, 0.6261], ["Al", 0.1616, 0.53, 0.8297], ["O", 0.7529, 0.4854, 0.8979], ["O", 0.3625, 0.809, 0.4318], ["Al", 0.1097, 0.028, 0.6889], ["O", 0.2427, 0.7102, 0.6054], ["O", 0.3351, 0.1082, 0.8443], ["N", 0.8164, 0.4688, 0.1328], ["O", 0.6233, 0.9683, 0.7858], ["In", 0.7643, 0.8837, 0.7081], ["Al", 0.2065, 0.1114, 0.9226], ["Al", 0.6719, 0.4697, 0.1848], ["O", 0.6278, 0.8057, 0.1102], ["In", 0.654, 0.1188, 0.7092], ["Al", 0.6995, 0.1524, 0.0768], ["Al", 0.6498, 0.6954, 0.2195], ["Al", 0.8617, 0.3231, 0.0723], ["N", 0.9617, 0.9055, 0.9905], ["O", 0.4333, 0.4885, 0.2736], ["N", 0.2892, 0.313, 0.2072], ["In", 0.2399, 0.928, 0.4642], ["Al", 0.8535, 0.5799, 0.5394], ["O", 0.0259, 0.1016, 0.5907], ["N", 0.1784, 0.4836, 0.662], ["In", 0.8173, 0.8504, 0.0889], ["N", 0.0905, 0.8319, 0.4209], ["N", 0.869, 0.7529, 0.738], ["O", 0.2452, 0.5895, 0.4106], ["In", 0.1975, 0.1685, 0.1741], ["O", 0.5157, 0.8249, 0.9291], ["Al", 0.876, 0.0774, 0.5977], ["In", 0.5414, 0.488, 0.4165], ["O", 0.873, 0.2417, 0.3691], ["O", 0.1965, 0.0309, 0.047], ["In", 0.7434, 0.6271, 0.782], ["In", 0.2341, 0.7908, 0.766], ["O", 0.9372, 0.2259, 0.9606], ["O", 0.7997, 0.509, 0.6591], ["In", 0.5519, 0.9504, 0.0533], ["In", 0.4735, 0.2403, 0.518], ["In", 0.2673, 0.6859, 0.0113], ["O", 0.3682, 0.3871, 0.4944], ["N", 0.552, 0.1173, 0.1215], ["O", 0.0338, 0.1342, 0.2052], ["O", 0.2491, 0.025, 0.6228], ["O", 0.5041, 0.704, 0.2634], ["N", 0.2047, 0.0645, 0.3549]]}, "run_times": ["r²SCAN and HSE06 on the channel's crystal in our DFT code (4 atoms): 11 s on 16 vCPUs (Intel Xeon).", "melt, quench and vibrations of the glass with PET-MAD, 6 runs (123 atoms): 1,478 to 2,687 s each on 4 vCPUs (AMD EPYC, Intel Xeon).", "r²SCAN relaxation of the glass in our DFT code, 6 runs (123 atoms): 149 to 577 s each on 16 vCPUs (Intel Xeon).", "levels of the glass in our DFT code, once with HSE06 and twice with dielectric-dependent PBE0, 6 runs (123 atoms): 332 to 1,679 s each on 16 vCPUs (Intel Xeon).", "melt and quench of the insulator on the channel with PET-MAD, 10 runs (304 atoms): 1,316 to 3,670 s each on 16 vCPUs (AMD EPYC).", "r²SCAN relaxation of the stack in our DFT code, 10 runs (394 atoms): 278 to 1,284 s each on 16 vCPUs (Intel Xeon)."]}